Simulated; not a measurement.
{"material": "amorphous SiO₂/largely crystalline HfO₂ with an oxide layer of 75% P and 25% Li", "family": "dipole layers between amorphous silica and largely crystalline hafnia", "design": {"dopant": "Li", "codopant": "P", "share": 75}, "added_cations_1e14_per_cm2": {"Li": 1.81, "P": 5.44}, "method": "Learned potentials made this structure. NEP89 quenched the two films, and PET-MAD relaxed them, and then, with every mass set to 25 u, melted the middle of the stack at 5000 K, held it at 3200 K for 4.5 ps, cooled it to 1400 K in 9 ps and then to 100 K, and relaxed it. r²SCAN at 500 eV (PAW, Γ point, dipole correction) then relaxed it for up to 12 steps, towards 0.12 eV/Å. Atoms tagged 0 stayed where the potentials put them, and those tagged 2 moved as one body. The undoped stacks' and crystalline oxides' values were calculated beforehand in the DFT code, with the same PAW files. A threshold shift is the vacuum step of a blank, which is the same stack with a layer of HfO₂, less this stack's. In trials with P alone, no chain of bonds joined the silica to the hafnia in 3 of 16 cells. The shift of such a cell is that of two separate faces with the oxide between them, and not of a bonded gate stack.", "check_against_measurements": "This method missed its check: for six elements, differences between mean shifts were 0.32 V off, where 0.25 was allowed and predicting no change gives 0.44. That supports a large change's direction, and not its size. The other quantities are unchecked. No measured shift was compared for Li. No measured shift was compared for P.", "limits": "There is no silicon channel, gate metal or fixed charge, and the layer was put at the interface by hand. The potentials have no explicit long-range electrostatics. PET-MAD's energies favour large dipoles more than r²SCAN's do, so it probably exaggerates differences between layers. The slab's free faces can set its gap. The melt's height is fixed by an assumed volume for each oxide, which the added thickness mostly repeats.", "note": "This is one small glass. Its step scatters from glass to glass by 0.6 to 1.2 V, depending on the layer, so only the mean of many is a prediction. A state's shares are as the DFT code divides it among the atoms, and another division would give other shares.", "zero_of_the_shifts": "The blank only adds HfO₂ to HfO₂, which should shift nothing, yet its vacuum step lies 0.26 ± 0.05 V from that of the stack with no layer, for an unknown cause. So the zero of these shifts is unsure by about that much, and those from the blank were mostly more negative than the measured ones.", "threshold_shift_of_all_cells_V": {"mean": -0.681, "standard_error": 0.123, "cells": 127, "mean_from_the_stack_with_no_layer": -0.417}, "r2SCAN": {"vacuum_step_hafnia_less_silica_eV": -1.556, "slab_gap_eV": 4.423, "highest_filled_state_shares": {"O": 0.95, "Si": 0.0, "Hf": 0.05, "Li": 0.0, "P": 0.0}, "lowest_empty_state_shares": {"O": 0.39, "Si": 0.0, "Hf": 0.61, "Li": 0.0, "P": 0.0}, "threshold_shift_V": -0.037, "largest_force_left_eV_per_angstrom": 0.268, "dopants": {"Li": {"effective_coordination_number": 2.75, "oxygen_bond_angstrom": 1.867, "share_of_its_oxygens_on_Si": 0.2, "share_of_its_oxygens_on_Hf": 0.0}, "P": {"effective_coordination_number": 3.88, "oxygen_bond_angstrom": 1.538, "share_of_its_oxygens_on_Si": 0.0, "share_of_its_oxygens_on_Hf": 0.68}}, "Si_O_Si_bridges": 48, "oxygens_on_one_Si": 0, "O_O_bonds": 0}, "structure_from_the_learned_potentials": {"cell_angstrom": [10.5, 10.5, 30.0], "elements": "O O O Si O Si O Si O O O Si Si O Si O Si O O Si O O O Si Si O O O Si Si O Si O Si O Si O Si O Si O O Si O Si O O O O Si O O O O O O O O O O Si O Si O Si O O O O O Si O O O O O Hf O Hf Hf Hf Hf O O O O Hf O O Hf O O Hf O O Hf O O Hf O O O Hf O O O O Hf O Hf Hf O O O Hf O Hf O Hf O Hf O O Hf O O O O O O O O O O Hf Hf O Hf O Hf O O Hf O O Li P O O O O O O P O O O P O O O O O P P P Li O", "tags": "000101100101110000010110110111000110101010011011010010101100001101010001111121112211212122222212221121112121221222111212111222212112112122122112111111111111111111111111", "positions_angstrom": [[5.747, 2.725, 7.796], [1.735, 3.892, 5.827], [0.318, 4.396, 7.974], [6.278, 3.043, 9.273], [6.294, 5.914, 7.656], [4.784, 3.709, 11.741], [1.427, 3.882, 10.225], [0.259, 4.372, 6.346], [9.318, 0.576, 5.565], [8.235, 5.546, 12.357], [5.131, 6.697, 5.56], [9.838, 8.777, 11.439], [0.648, 5.044, 9.406], [0.659, 2.23, 12.154], [8.843, 1.992, 6.226], [10.344, 5.91, 5.943], [7.461, 5.685, 8.758], [9.013, 8.357, 6.205], [1.593, 8.544, 7.929], [6.724, 8.964, 11.247], [6.5, 4.325, 5.605], [5.705, 8.948, 9.964], [10.158, 10.166, 12.242], [5.953, 2.95, 6.207], [1.64, 7.98, 9.428], [6.443, 7.656, 12.206], [3.918, 0.04, 8.792], [9.862, 5.509, 10.322], [9.81, 5.788, 11.94], [4.297, 8.962, 9.157], [9.634, 3.344, 5.736], [9.035, 6.769, 6.407], [1.346, 0.962, 8.598], [1.488, 3.624, 11.826], [5.706, 2.468, 12.35], [6.416, 5.857, 6.026], [0.407, 8.613, 10.241], [2.049, 9.017, 6.447], [6.824, 1.761, 10.1], [10.226, 0.905, 8.628], [7.005, 6.329, 10.158], [4.352, 7.884, 7.899], [3.193, 3.701, 6.555], [1.577, 6.367, 9.329], [6.797, 6.115, 11.765], [0.735, 9.336, 5.589], [3.064, 8.419, 10.091], [5.554, 5.116, 12.162], [9.304, 1.963, 7.794], [6.872, 1.476, 11.712], [8.743, 6.346, 7.98], [9.842, 10.011, 7.902], [0.549, 4.839, 12.502], [4.4, 3.028, 5.642], [8.316, 8.862, 10.856], [3.531, 5.275, 7.036], [5.001, 3.631, 10.121], [3.151, 3.643, 12.149], [7.236, 1.981, 5.89], [2.794, 10.474, 6.554], [9.833, 9.723, 6.302], [7.792, 6.409, 5.452], [9.914, 1.22, 11.754], [8.419, 1.737, 12.232], [3.943, 6.858, 6.662], [9.801, 1.105, 10.149], [7.516, 4.09, 9.075], [10.058, 7.39, 12.332], [2.828, 7.73, 5.849], [3.059, 2.506, 7.677], [2.815, 0.906, 7.907], [6.511, 10.406, 11.986], [2.355, 1.3, 18.756], [9.205, 7.822, 20.729], [10.404, 5.118, 20.032], [3.227, 7.923, 18.454], [0.497, 5.582, 24.118], [2.726, 6.044, 20.1], [9.136, 4.087, 18.938], [0.623, 1.851, 20.27], [2.248, 8.246, 23.013], [7.496, 5.582, 24.118], [2.866, 9.865, 16.826], [0.778, 3.717, 16.001], [7.497, 6.835, 22.534], [5.653, 2.587, 20.951], [9.246, 8.246, 23.016], [5.707, 1.156, 18.93], [7.494, 4.111, 22.73], [5.743, 2.995, 23.02], [0.495, 9.361, 22.73], [9.244, 4.434, 24.545], [7.497, 0.33, 24.124], [7.494, 1.584, 22.542], [5.394, 0.207, 16.213], [0.496, 0.329, 24.124], [5.75, 9.683, 24.545], [2.246, 4.432, 24.548], [3.942, 7.874, 20.353], [0.313, 10.451, 19.798], [7.499, 9.363, 22.727], [4.053, 5.081, 16.404], [7.421, 6.8, 20.463], [5.732, 3.206, 16.67], [5.741, 1.627, 24.496], [7.591, 5.0, 19.84], [2.244, 6.875, 24.486], [0.746, 6.807, 20.369], [5.746, 6.878, 24.488], [3.995, 5.582, 24.116], [6.638, 1.536, 17.192], [3.992, 4.109, 22.728], [9.244, 9.681, 24.548], [9.247, 1.625, 24.496], [1.469, 2.073, 16.955], [1.564, 0.903, 15.251], [3.258, 5.898, 18.168], [2.243, 1.622, 24.499], [9.255, 9.272, 19.047], [5.743, 4.437, 24.542], [4.016, 1.55, 20.173], [5.85, 8.022, 20.941], [7.942, 2.412, 18.477], [2.244, 2.992, 23.023], [0.496, 6.834, 22.533], [3.996, 6.835, 22.532], [2.248, 9.68, 24.543], [0.198, 2.699, 18.486], [9.248, 6.876, 24.49], [8.054, 10.37, 20.128], [2.088, 8.357, 20.955], [0.496, 1.582, 22.541], [2.347, 2.622, 20.914], [3.335, 2.63, 16.439], [9.244, 2.994, 23.022], [2.041, 9.653, 18.734], [3.993, 1.583, 22.541], [5.749, 8.246, 23.014], [3.717, 10.029, 20.017], [3.998, 0.33, 24.123], [4.0, 9.362, 22.729], [9.23, 2.659, 20.776], [7.364, 1.676, 20.322], [0.496, 4.109, 22.731], [0.248, 6.119, 15.28], [10.375, 7.855, 14.664], [4.305, 3.679, 16.974], [9.472, 9.483, 15.056], [5.419, 6.601, 18.784], [0.604, 10.335, 17.159], [6.81, 6.297, 16.611], [1.457, 5.62, 17.448], [0.476, 8.095, 18.812], [1.61, 10.02, 15.929], [8.29, 9.945, 17.334], [5.684, 8.521, 17.249], [4.014, 3.869, 18.5], [0.355, 5.16, 16.405], [7.071, 9.157, 15.26], [1.489, 8.827, 15.03], [4.668, 8.59, 14.902], [7.623, 7.706, 18.603], [7.938, 1.032, 15.595], [5.591, 9.258, 15.826], [8.323, 10.054, 15.765], [6.414, 7.175, 17.698], [3.045, 7.943, 14.615], [9.542, 5.022, 17.221]]}, "structure_after_r2SCAN": {"cell_angstrom": [10.5, 10.5, 30.0], "elements": "O O O Si O Si O Si O O O Si Si O Si O Si O O Si O O O Si Si O O O Si Si O Si O Si O Si O Si O Si O O Si O Si O O O O Si O O O O O O O O O O Si O Si O Si O O O O O Si O O O O O Hf O Hf Hf Hf Hf O O O O Hf O O Hf O O Hf O O Hf O O Hf O O O Hf O O O O Hf O Hf Hf O O O Hf O Hf O Hf O Hf O O Hf O O O O O O O O O O Hf Hf O Hf O Hf O O Hf O O Li P O O O O O O P O O O P O O O O O P P P Li O", "tags": "000101100101110000010110110111000110101010011011010010101100001101010001111121112211212122222212221121112121221222111212111222212112112122122112111111111111111111111111", "positions_angstrom": [[5.747, 2.725, 7.796], [1.735, 3.892, 5.827], [0.318, 4.396, 7.974], [6.279, 3.041, 9.275], [6.294, 5.914, 7.656], [4.78, 3.708, 11.731], [1.423, 3.863, 10.219], [0.259, 4.372, 6.346], [9.318, 0.576, 5.565], [8.201, 5.513, 12.318], [5.131, 6.697, 5.56], [9.814, 8.774, 11.396], [0.645, 5.031, 9.412], [0.657, 2.218, 12.156], [8.843, 1.992, 6.226], [10.344, 5.91, 5.943], [7.461, 5.685, 8.758], [9.013, 8.357, 6.205], [1.593, 8.544, 7.929], [6.72, 8.968, 11.228], [6.5, 4.325, 5.605], [5.699, 8.944, 9.954], [10.16, 10.145, 12.22], [5.953, 2.95, 6.207], [1.643, 7.965, 9.42], [6.466, 7.66, 12.194], [3.918, 0.04, 8.792], [9.856, 5.484, 10.324], [9.784, 5.756, 11.946], [4.292, 8.962, 9.153], [9.634, 3.344, 5.736], [9.035, 6.769, 6.407], [1.346, 0.962, 8.598], [1.49, 3.609, 11.817], [5.704, 2.473, 12.34], [6.416, 5.857, 6.026], [0.407, 8.595, 10.229], [2.049, 9.017, 6.447], [6.828, 1.762, 10.1], [10.226, 0.905, 8.628], [6.99, 6.338, 10.143], [4.352, 7.884, 7.899], [3.193, 3.701, 6.555], [1.576, 6.354, 9.328], [6.774, 6.112, 11.746], [0.735, 9.336, 5.589], [3.06, 8.412, 10.085], [5.529, 5.124, 12.136], [9.304, 1.963, 7.794], [6.867, 1.475, 11.715], [8.743, 6.346, 7.98], [9.842, 10.011, 7.902], [0.566, 4.844, 12.483], [4.4, 3.028, 5.642], [8.305, 8.882, 10.808], [3.531, 5.275, 7.036], [4.999, 3.626, 10.112], [3.149, 3.626, 12.138], [7.236, 1.981, 5.89], [2.794, 10.474, 6.554], [9.833, 9.723, 6.302], [7.792, 6.409, 5.452], [9.906, 1.21, 11.758], [8.415, 1.725, 12.229], [3.943, 6.858, 6.662], [9.807, 1.099, 10.151], [7.516, 4.09, 9.075], [9.992, 7.382, 12.295], [2.828, 7.73, 5.849], [3.059, 2.506, 7.677], [2.815, 0.906, 7.907], [6.495, 10.405, 11.968], [1.314, 1.184, 18.437], [8.234, 7.682, 20.328], [9.51, 4.92, 19.574], [2.222, 7.903, 17.969], [-0.481, 5.425, 23.706], [1.784, 5.955, 19.562], [8.169, 3.956, 18.501], [-0.358, 1.73, 19.865], [1.27, 8.089, 22.601], [6.518, 5.426, 23.706], [1.448, 10.161, 16.455], [-0.119, 3.638, 15.624], [6.52, 6.678, 22.122], [4.672, 2.458, 20.546], [8.268, 8.089, 22.604], [4.7, 1.034, 18.543], [6.517, 3.954, 22.318], [4.765, 2.838, 22.608], [-0.482, 9.204, 22.318], [8.267, 4.278, 24.133], [6.52, 0.173, 23.712], [6.516, 1.427, 22.13], [4.198, 0.133, 15.904], [-0.482, 0.172, 23.712], [4.773, 9.526, 24.133], [1.268, 4.276, 24.135], [2.978, 7.738, 19.89], [-0.69, 10.316, 19.475], [6.521, 9.206, 22.315], [3.068, 4.987, 15.885], [6.472, 6.714, 20.048], [4.73, 3.102, 16.279], [4.763, 1.47, 24.084], [6.666, 4.928, 19.406], [1.266, 6.718, 24.073], [-0.24, 6.64, 19.978], [4.768, 6.721, 24.076], [3.017, 5.425, 23.704], [5.613, 1.399, 16.795], [3.015, 3.952, 22.316], [8.266, 9.524, 24.136], [8.27, 1.468, 24.084], [0.552, 1.984, 16.576], [-0.193, 0.794, 15.075], [2.268, 5.873, 17.624], [1.266, 1.466, 24.086], [8.274, 9.17, 18.478], [4.766, 4.28, 24.13], [3.022, 1.411, 19.824], [4.869, 7.89, 20.519], [6.927, 2.313, 18.05], [1.266, 2.835, 22.611], [-0.482, 6.677, 22.12], [3.018, 6.678, 22.12], [1.271, 9.523, 24.131], [-0.79, 2.541, 18.042], [8.271, 6.719, 24.078], [7.086, 10.252, 19.598], [1.123, 8.194, 20.534], [-0.482, 1.425, 22.129], [1.366, 2.512, 20.526], [2.364, 2.518, 15.894], [8.266, 2.837, 22.61], [0.988, 9.529, 18.437], [3.015, 1.426, 22.128], [4.771, 8.089, 22.602], [2.706, 9.906, 19.647], [3.02, 0.173, 23.711], [3.023, 9.205, 22.317], [8.241, 2.53, 20.348], [6.387, 1.538, 19.895], [-0.482, 3.952, 22.318], [-0.828, 5.932, 14.752], [9.182, 7.69, 14.323], [3.293, 3.592, 16.473], [8.203, 9.324, 14.57], [4.414, 6.5, 18.322], [-0.835, 9.811, 16.946], [5.816, 6.283, 16.14], [0.463, 5.672, 16.903], [-0.522, 7.913, 18.478], [0.105, 9.899, 15.684], [7.03, 9.92, 16.832], [4.659, 8.456, 16.892], [2.899, 3.789, 17.971], [-0.628, 5.064, 15.942], [5.784, 9.098, 14.771], [0.226, 8.696, 14.814], [3.351, 8.495, 14.71], [6.644, 7.618, 18.164], [6.728, 0.939, 15.027], [4.38, 9.189, 15.498], [7.066, 9.962, 15.251], [5.42, 7.109, 17.267], [1.745, 7.928, 14.147], [8.588, 4.913, 16.797]]}, "run_times": ["melt and quench of 2 cells with the learned potential PET-MAD, 64 runs (168 atoms): 2,181 to 4,657 s each on 4 vCPUs (AMD EPYC, Intel Xeon).", "r²SCAN relaxation, 128 runs (168 atoms): 106 to 568 s each on 16 vCPUs (AMD EPYC, Intel Xeon).", "HSE06 single point, 4 runs (168 atoms): 390 to 736 s each on 16 vCPUs (AMD EPYC, Intel Xeon)."]}